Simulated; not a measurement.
{"formula": "K4Co(PO4)2", "space_group": "C2/m", "property": "refractive index and optical absorption", "method": {"name": "r²SCAN+U by independent particles, moved to HSE06's gap, without excitons, local fields, phonons or spin–orbit coupling", "program": "dft", "known_error": "We have no test on magnets, and in our tests on 54 other crystals with direct gaps over 1.2 eV, it missed the refractive index measured below the gap by 3% on average."}, "notes": ["In a magnet one shift for all transitions is crude, and those within an ion's own shell, which colour many such crystals, are missing.", "The onsets share the error of HSE06's gap. In our tests on 44 magnetic insulators of 3d metals, HSE06 missed the measured gap, mostly an edge of absorption, by 0.7 eV on average, and was usually too wide.", "The remaining notes are on the crystal's structure and ground state.", "In our tests on oxides, the gap in r²SCAN with a U missed measured ones by 0.5 eV on average, and was about as often too wide as too narrow.", "r²SCAN+U can choose the wrong magnetic order, or give one to a crystal that really has none."], "caution": "Some of these results are doubtful; see the notes after them.", "values": {"refractive_index_at_long_wavelengths": 1.6, "electronic_permittivity": 2.57, "refractive_index_at_589_nm": 1.62, "refractive_index_at_589_nm_by_polarisation": {"along b": 1.6, "at 41° from a": 1.61, "at 36° from c": 1.64}, "birefringence_at_long_wavelengths": 0.039, "birefringence_at_589_nm": 0.042, "abbe_number": 67, "onset_of_direct_absorption_at_1_per_μm_eV": 5.02, "onset_above_band_gap_eV": 0.4, "onset_of_direct_absorption_at_10_per_μm_eV": 6.34, "direct_absorption_at_589_nm_per_μm": 0, "efficiency_of_an_ideal_solar_cell_0.5_μm_thick_by_direct_absorption_percent": 0.0}, "structure": {"cell": {"a": 15.077, "b": 5.66, "c": 5.037, "beta": 94.88}, "sites": [["K", "4i", 0.2679, 0, 0.2088], ["K", "4i", 0.4227, 0, 0.7285], ["Co", "2a", 0, 0, 0], ["P", "4i", 0.121, 0, 0.6421], ["O", "4i", 0.0986, 0, 0.3378], ["O", "4i", 0.2227, 0, 0.7], ["O", "8j", 0.0801, 0.2194, 0.7759]], "relaxed_in": "r²SCAN+U (U = 2.3 eV on Co)", "starting_structure": "a calculated one from the Open Quantum Materials Database"}, "ground_state": {"method": "r²SCAN+U", "program": "dft", "energy_above_hull_meV_per_atom": 5, "magnetic_order": "ferromagnetic", "kind_of_order_is_decided_in_this_method": false}, "notes_on_the_results": {"notes": ["Every transition is moved up by 1.22 eV, which makes the least direct gap 4.62 eV, as in HSE06. That is also its band gap.", "The transition across r²SCAN+U's least direct gap, at Γ, is forbidden or nearly so: its Kane energy 2|p|²/m is under 0.01 eV. No transition at that point up to 3.0 eV higher has a mean Kane energy of 1 eV.", "Direct absorption that is under 1 per μm, but can still matter in a thick piece, begins at the least direct gap of 4.62 eV.", "Some polarisation reaches 1 per μm at 5.00 eV, but from 5.09 to 5.36 eV none does, and only at 5.53 eV do they all. The first polarisation lies at 35° from c and the last at 10° from c, 45° apart. In between, the strongest absorption falls back to 0.00 per μm, at 5.31 eV.", "Up to 12 eV, the mean ε₂, smoothed by 0.1 eV, has peaks of 0.23 at 5.5 eV, 0.65 at 7.4 eV and 2.7 at 11.4 eV.", "A weaker band lies below the main absorption, and the onset at 1 per μm may be either's.", "The remaining notes are on the crystal's structure and ground state.", "The crystal's relaxation began in space group P-1 with 15 atoms in the primitive cell, and ended within 0.03 Å of the higher symmetry of space group C2/m.", "The magnetic order is undecided, since the lowest states are too close to rank with confidence."]}, "run_times": {"this_property": ["HSE06 single point with band energies (15 atoms, 24 k-points, bands at 4 k-points, spin-polarised): 61 s on 16 vCPUs (Intel Xeon).", "r²SCAN+U single point with independent-particle optics (15 atoms, 192 k-points, 108 bands, k·p interpolation between the k-points, spin-polarised): 76 s on 16 vCPUs (Intel Xeon).", "r²SCAN+U single point with independent-particle optics (15 atoms, 192 k-points, 1 k-point for the optics, 30 empty bands, spin-polarised): 1.8 min on 16 vCPUs (Intel Xeon).", "Together these used 65 vCPU-minutes."]}}